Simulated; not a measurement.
{"formula": "SrAu2O4", "space_group": "I4_1/a", "property": "phonon spectrum", "method": {"name": "harmonic phonons by finite displacements in r²SCAN", "program": "The DFT code for the forces and phonopy 4.13 for the interpolation, with our own scripts for the force constants and sums", "known_error": "In our tests of r²SCAN on insulators without moments, the highest optical frequency at Γ, without any longitudinal shift, was typically 1.3% from the measured one (91 crystals) and the entropy at 298 K 1.2% (62), with nine in ten within about 6 and 4%, but one soft polar mode was 30% too low."}, "notes": ["The force constants are from frozen waves at 4 distinct wavevectors, on a superlattice that is at least 12 Å across.", "The LO–TO splitting is from Born charges and ε∞ found by perturbation theory with r²SCAN.", "The optical frequencies at Γ are without the shift of the longitudinal modes.", "The sums over the modes are given whether or not the crystal survives to each temperature, and leave out anharmonicity and thermal expansion.", "An instability between the calculated wavevectors could be missed, as could a weak one to a uniform strain.", "The Debye temperature is that of a Debye spectrum with the same mean frequency, and can lie far from the usual one, which rests on the sound waves.", "The dispersion's lines are in the reciprocal axes of the conventional cell, and run from Γ up to the wave that doubles the primitive cell. A point with * is interpolated, which is least sure for the lowest branches, and can make a real mode imaginary. At ζ = 0 the longitudinal modes have their shift for that direction.", "Wavevectors q are in the reciprocal axes of the conventional cell.", "The values leave out spin–orbit coupling.", "The remaining notes are on the crystal's structure and ground state.", "In our tests on compounds of Rh, Ir, Pd, Pt or Au with oxygen or a halogen, the gap in r²SCAN was typically 30 to 50% narrower than HSE06's, which may itself be too wide.", "With spin–orbit coupling a gap in r²SCAN is usually too narrow, so it needn't be nearer the real one than the gap without."], "structure": {"origin_choice": 2, "cell": {"a": 6.213, "c": 10.188}, "sites": [["Sr", "4a", 0, 0.25, 0.125], ["Au", "8d", 0, 0, 0.5], ["O", "16f", 0.151, 0.4692, 0.3268]], "relaxed_in": "r²SCAN", "starting_structure": "a measured one from the Crystallography Open Database"}, "values": {"has_imaginary_modes": false, "highest_frequency_cm-1": 674, "optical_frequencies_at_gamma_cm-1": [104, 107, 120, 120, 128, 129, 129, 130, 142, 142, 143, 145, 192, 192, 220, 237, 256, 256, 282, 336, 336, 345, 368, 459, 464, 464, 492, 532, 544, 544, 566, 593, 604, 604, 608, 612, 612, 619, 624], "highest_longitudinal_frequency_at_gamma_cm-1": 674, "frequencies_at_zone_boundary_cm-1": {"q = (0, 0, 1)": [64, 64, 79, 79, 101, 101, 119, 119, 119, 119, 128, 128, 151, 151, 165, 165, 167, 167, 288, 288, 305, 305, 313, 313, 325, 325, 476, 476, 489, 489, 510, 510, 528, 528, 606, 606, 616, 616, 635, 635, 647, 647], "q = (1/2, 0, 1/2)": [65, 68, 70, 85, 88, 101, 111, 116, 120, 123, 135, 138, 145, 152, 156, 161, 183, 220, 237, 270, 293, 304, 316, 331, 341, 349, 463, 471, 481, 496, 505, 512, 547, 570, 596, 606, 611, 613, 616, 627, 635, 641], "q = (1/2, 1/2, 0)": [68, 68, 83, 83, 92, 92, 111, 111, 124, 124, 131, 131, 141, 141, 159, 159, 204, 204, 254, 254, 301, 301, 323, 323, 343, 343, 459, 459, 492, 492, 506, 506, 566, 566, 600, 600, 611, 611, 628, 628, 631, 631]}, "dispersion_cm-1": {"(ζ, 0, 0)": {"ζ = 0": [0, 0, 0, 104, 107, 120, 120, 128, 129, 130, 142, 142, 143, 145, 145, 192, 194, 220, 237, 256, 256, 282, 336, 345, 349, 368, 459, 464, 464, 492, 532, 544, 559, 566, 593, 604, 604, 608, 612, 619, 624, 650], "ζ = 1/2*": [54, 62, 84, 86, 96, 98, 105, 111, 120, 126, 126, 130, 150, 158, 164, 173, 178, 213, 246, 272, 283, 292, 328, 331, 344, 349, 464, 469, 476, 476, 521, 532, 548, 562, 600, 603, 610, 614, 624, 627, 629, 635], "ζ = 1": [64, 64, 79, 79, 101, 101, 119, 119, 119, 119, 128, 128, 151, 151, 165, 165, 167, 167, 288, 288, 305, 305, 313, 313, 325, 325, 476, 476, 489, 489, 510, 510, 528, 528, 606, 606, 616, 616, 635, 635, 647, 647]}, "(ζ, ζ, 0)": {"ζ = 0": [0, 0, 0, 104, 107, 120, 120, 128, 129, 130, 142, 142, 143, 145, 145, 192, 194, 220, 237, 256, 256, 282, 336, 345, 349, 368, 459, 464, 464, 492, 532, 544, 559, 566, 593, 604, 604, 608, 612, 619, 624, 650], "ζ = 1/4*": [38, 45, 71, 91, 103, 112, 112, 118, 119, 121, 130, 139, 141, 152, 157, 177, 191, 225, 234, 262, 272, 291, 331, 336, 348, 357, 460, 462, 477, 483, 521, 536, 560, 564, 598, 599, 610, 611, 615, 624, 626, 642], "ζ = 1/2": [68, 68, 83, 83, 92, 92, 111, 111, 124, 124, 131, 131, 141, 141, 159, 159, 204, 204, 254, 254, 301, 301, 323, 323, 343, 343, 459, 459, 492, 492, 506, 506, 566, 566, 600, 600, 611, 611, 628, 628, 631, 631]}, "(0, 0, ζ)": {"ζ = 0": [0, 0, 0, 104, 112, 120, 120, 128, 129, 129, 137, 142, 142, 143, 146, 192, 192, 220, 237, 256, 256, 282, 336, 336, 349, 368, 459, 464, 464, 492, 532, 544, 544, 567, 593, 604, 604, 612, 612, 619, 624, 674], "ζ = 1/2*": [37, 37, 81, 101, 102, 102, 111, 124, 125, 125, 130, 133, 139, 144, 144, 181, 181, 217, 251, 273, 273, 292, 330, 330, 337, 350, 468, 468, 477, 490, 520, 529, 529, 557, 603, 603, 603, 619, 626, 626, 634, 663], "ζ = 1": [64, 64, 79, 79, 101, 101, 119, 119, 119, 119, 128, 128, 151, 151, 165, 165, 167, 167, 288, 288, 305, 305, 313, 313, 325, 325, 476, 476, 489, 489, 510, 510, 528, 528, 606, 606, 616, 616, 635, 635, 647, 647]}}, "density_of_states": {"bin_width_cm-1": 40, "percent_of_modes": [1, 6, 14, 15, 6, 3, 4, 5, 8, 0, 0, 6, 6, 5, 4, 16, 1]}, "mean_frequency_cm-1": 325, "mean_frequency_by_element_cm-1": {"Sr": 134, "Au": 158, "O": 457}, "debye_temperature_of_the_mean_frequency_K": 624, "widest_gap_cm-1": 90, "branch_groups": [{"branches": 26, "range_cm-1": [0, 368], "kinetic_energy_percent": {"Au": 43, "O": 34, "Sr": 23}}, {"branches": 8, "range_cm-1": [458, 571], "kinetic_energy_percent": {"O": 94}}, {"branches": 8, "range_cm-1": [593, 674], "kinetic_energy_percent": {"O": 95}}], "zero_point_energy_meV_per_atom": 60.5, "vibrational_free_energy_meV_per_atom": {"50 K": 60, "100 K": 58, "200 K": 46, "298 K": 26, "600 K": -72, "1000 K": -258}, "vibrational_entropy_J_per_K_mol_atoms": {"50 K": 2.2, "100 K": 7.0, "200 K": 15.8, "298 K": 23.0, "600 K": 38.2, "1000 K": 50.4}, "isochoric_heat_capacity_J_per_K_mol_atoms": {"50 K": 4.5, "100 K": 9.6, "200 K": 16.1, "298 K": 19.7, "600 K": 23.3, "1000 K": 24.3}, "isochoric_specific_heat_at_298_K_J_per_g_K": 0.252, "mean_on_site_force_constant_N_per_m": {"Sr": 102, "Au": 469, "O": 219}, "rms_displacement_along_one_axis_at_298_K_Å": {"Sr": 0.083, "Au": 0.066, "O": 0.084}, "rms_displacement_along_one_axis_at_0_K_Å": {"Sr": 0.04, "Au": 0.028, "O": 0.054}, "rms_displacement_by_axis_at_298_K_Å": {"Sr": {"c": 0.082, "perpendicular to c": 0.084}, "Au": {"c": 0.058, "perpendicular to c": 0.069}, "O": {"c": 0.074, "perpendicular to c": 0.089}}}, "ground_state": {"method": "r²SCAN", "program": "dft", "energy_above_hull_meV_per_atom": 0, "magnetic_order": "none"}, "notes_on_the_results": {"notes": ["The zone's boundary is listed only where a wave doubles the cell. The softest mode there has 66% of its kinetic energy on Au, 17% on O and 17% on Sr, and moves the atoms mostly perpendicular to c. O moves furthest."]}, "run_times": {"this_property": ["r²SCAN single point (14 atoms, 128 k-points): 13 s on 4 vCPUs (AMD EPYC).", "r²SCAN single point, 55 runs: from 10 s (14 atoms, 128 k-points) to 38 s (28 atoms, 64 k-points) on 16 vCPUs, summing to 19 min.", "r²SCAN DFPT permittivity and Born charges with their ground state (14 atoms, 75 k-points, further k-points of its own for the field's response): 24 s on 4 vCPUs (Intel Xeon 6975P-C).", "phonopy, phonon spectrum and thermal properties from given force constants (14 atoms): 4 s on 4 vCPUs (AMD EPYC).", "phonopy, phonon density of states from given force constants (14 atoms): 3 s on 4 vCPUs (AMD EPYC).", "phonopy, phonon dispersion from given force constants (14 atoms): 1 s on 4 vCPUs (AMD EPYC).", "Together these used 5.2 vCPU-hours."]}}